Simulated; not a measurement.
{"formula": "NbSeBr3", "space_group": "P2/c", "property": "orbital make-up of the electronic states", "method": {"name": "r²SCAN+rVV10, with Löwdin's projections of the states", "program": "our DFT code", "known_error": "In our tests on 61 crystals, our DFT code and VASP agreed within 0.05 eV on a centre and 1 point on a share nine times in ten, but another choice of orbitals often changes a share by 10 to 60% of itself, and typically moves a centre by 0.1 eV, or by 0.3 for an early metal's d and 0.7 for a metal's p."}, "notes": ["Our DFT code projects the states on free atoms' orbitals, made orthogonal by Löwdin's method, and our own script averages over energy, so counts and shares are approximate.", "A shell's centre is the mean energy of the middle 80% of its filled states, over all its element's atoms, and its marks are the means around their 10% and 90% points. Its count includes its share of the bonds, so a formally empty shell has one too.", "Energies are from the valence-band top, and states are counted down to −17 eV. A shell may have gaps between its marks, so its centre is a mean and needn't be a level. Weight in a distant band can pull a mark far out, and the centre too.", "The shares of the highest filled and the lowest empty state are means over any states that are degenerate with them. Those within 0.3 eV can differ, since a flatter band nearby can outweigh that state.", "The rest of the states lies in shells that aren't named, such as most elements' outer s, or in no orbital, as between the atoms. Most metals' empty p shells aren't projected on, so their neighbours' counts and shares take in part of that weight.", "These states are calculated without spin–orbit coupling, which would split Br 4p and Se 4p."], "caution": "The crystal's structure or ground state is in some doubt; see the notes after the results.", "structure": {"cell": {"a": 6.604, "b": 6.921, "c": 12.538, "beta": 99.07}, "sites": [["Nb", "4g", 0.0709, 0.142, 0.15], ["Se", "4g", 0.1637, 0.4143, 0.2996], ["Br", "4g", 0.1566, 0.1877, 0.5439], ["Br", "4g", 0.2556, 0.0639, 0.8074], ["Br", "4g", 0.3648, 0.2962, 0.0736]], "relaxed_in": "r²SCAN+rVV10", "starting_structure": "a calculated one from the Materials Project"}, "values": {"filled_shells": {"Nb 4d": {"electrons_per_atom": 3.9, "centre_eV": null, "lower_mark_eV": null, "upper_mark_eV": -0.4}, "Se 4p": {"electrons_per_atom": 4.0, "centre_eV": -3.47, "lower_mark_eV": -6.0, "upper_mark_eV": -1.2}, "Br 4p": {"electrons_per_atom": 5.3, "centre_eV": -2.95, "lower_mark_eV": -4.9, "upper_mark_eV": -1.3}}, "shares_within_0.3_eV_of_the_valence_band_top_percent": {"Nb 4d": 56, "Br 4p": 33, "Se 4p": 9, "the rest": 2}, "shares_within_0.3_eV_of_the_conduction_band_bottom_percent": {"Nb 4d": 76, "Br 4p": 17, "Se 4p": 4, "the rest": 3}, "shares_of_the_highest_filled_state_percent": {"Nb 4d": 56, "Br 4p": 36, "Se 4p": 7, "the rest": 2}, "shares_of_the_lowest_empty_state_percent": {"Nb 4d": 81, "Br 4p": 10, "Se 4p": 5, "the rest": 3}}, "ground_state": {"method": "r²SCAN+rVV10", "program": "our DFT code", "energy_above_hull_meV_per_atom": 0, "magnetic_order": "none"}, "notes_on_the_results": {"notes": ["Part of Nb 4d lies far down, among the s bands, which pull its lower mark down to −8.9 eV, and can pull its centre too, which comes out at −3.16 eV, so neither is given as a value.", "The remaining notes are on the crystal's structure and ground state.", "At its size, the gap in r²SCAN+rVV10 is typically 20 to 40% too narrow, by our tests, and can be under half the real one."]}, "run_times": {"this_property": ["Our DFT code, r²SCAN+rVV10 single point with density of states (20 atoms, 48 k-points, 360-point k-mesh for the density of states): 53 s on 16 vCPUs (AMD EPYC)."]}}